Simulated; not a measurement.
{"material": "amorphous SiO₂/largely crystalline HfO₂ with an oxide layer of 50% Bi and 50% Zr", "family": "dipole layers between amorphous silica and largely crystalline hafnia", "design": {"dopant": "Bi", "codopant": "Zr", "share": 50}, "added_cations_1e14_per_cm2": {"Bi": 3.63, "Zr": 3.63}, "method": "Learned potentials made this structure. NEP89 quenched the two films, and PET-MAD relaxed them, and then, with every mass set to 25 u, melted the middle of the stack at 5000 K, held it at 3200 K for 4.5 ps, cooled it to 1400 K in 9 ps and then to 100 K, and relaxed it. r²SCAN at 500 eV (PAW, Γ point, dipole correction) then relaxed it for up to 12 steps, towards 0.12 eV/Å. Atoms tagged 0 stayed where the potentials put them, and those tagged 2 moved as one body. The undoped stacks' and crystalline oxides' values were calculated beforehand in the DFT code, with the same PAW files. A threshold shift is the vacuum step of a blank, which is the same stack with a layer of HfO₂, less this stack's.", "check_against_measurements": "This method missed its check: for six elements, differences between mean shifts were 0.32 V off, where 0.25 was allowed and predicting no change gives 0.44. That supports a large change's direction, and not its size. The other quantities are unchecked. No measured shift was compared for Bi. No measured shift was compared for Zr.", "limits": "There is no silicon channel, gate metal or fixed charge, and the layer was put at the interface by hand. The potentials have no explicit long-range electrostatics. PET-MAD's energies favour large dipoles more than r²SCAN's do, so it probably exaggerates differences between layers. The slab's free faces can set its gap. The melt's height is fixed by an assumed volume for each oxide, which the added thickness mostly repeats.", "note": "This is one small glass. Its step scatters from glass to glass by 0.6 to 1.2 V, depending on the layer, so only the mean of many is a prediction. A state's shares are as the DFT code divides it among the atoms, and another division would give other shares.", "zero_of_the_shifts": "The blank only adds HfO₂ to HfO₂, which should shift nothing, yet its vacuum step lies 0.26 ± 0.05 V from that of the stack with no layer, for an unknown cause. So the zero of these shifts is unsure by about that much, and those from the blank were mostly more negative than the measured ones.", "threshold_shift_of_all_cells_V": {"mean": -0.333, "standard_error": 0.068, "cells": 127, "mean_from_the_stack_with_no_layer": -0.069}, "r2SCAN": {"vacuum_step_hafnia_less_silica_eV": 0.001, "slab_gap_eV": 3.339, "highest_filled_state_shares": {"O": 0.95, "Si": 0.0, "Hf": 0.05, "Bi": 0.0, "Zr": 0.0}, "lowest_empty_state_shares": {"O": 0.41, "Si": 0.02, "Hf": 0.03, "Bi": 0.32, "Zr": 0.22}, "threshold_shift_V": -1.627, "largest_force_left_eV_per_angstrom": 0.78, "dopants": {"Bi": {"effective_coordination_number": 3.64, "oxygen_bond_angstrom": 2.18, "share_of_its_oxygens_on_Si": 0.31, "share_of_its_oxygens_on_Hf": 0.62}, "Zr": {"effective_coordination_number": 5.49, "oxygen_bond_angstrom": 2.1, "share_of_its_oxygens_on_Si": 0.45, "share_of_its_oxygens_on_Hf": 0.68}}, "Si_O_Si_bridges": 40, "oxygens_on_one_Si": 16, "O_O_bonds": 0}, "structure_from_the_learned_potentials": {"cell_angstrom": [10.5, 10.5, 30.0], "elements": "O Si O O O O O O O O O O O Si Si Si O O Si Si O O O O Si Si O Si Si O Si O Si O O O O Si O Si Si O O O Si O O O O O Si O O O O O O O Si O Si O Si O O Si Si Si Si O O O O Hf O O O Hf O O O Hf O O Hf O O Hf Hf O O Hf O O O O Hf O O O O Hf Hf O Hf O Hf Hf O Hf O O O Hf O O Hf O O Hf O O O Hf Hf O Hf O O O O Hf Hf O O Hf O O O O O Hf O O Bi O O O Bi Bi O O Zr O Zr O O O O O O Zr O Bi Zr O", "tags": "1001100011101111001100100000111001101100011111010110100111100001110011001211212221112211222111111221212222212112122211212211211122122112211122211111111111111111111111", "positions_angstrom": [[10.053, 8.12, 13.031], [8.002, 7.991, 6.363], [7.133, 3.147, 7.734], [7.962, 6.487, 9.78], [0.723, 4.355, 9.989], [8.863, 3.274, 5.826], [6.727, 7.056, 5.976], [1.797, 2.548, 8.813], [1.148, 9.127, 11.262], [2.85, 7.766, 12.828], [1.522, 6.483, 11.0], [3.029, 1.208, 6.899], [9.645, 0.08, 12.309], [5.289, 9.953, 12.399], [4.117, 3.493, 18.404], [2.229, 7.913, 11.38], [7.755, 9.486, 5.701], [6.931, 1.698, 5.477], [4.743, 4.634, 11.814], [10.284, 2.079, 15.165], [6.109, 5.636, 8.109], [7.339, 0.576, 7.837], [8.216, 2.423, 12.305], [2.779, 5.827, 8.714], [5.842, 5.8, 6.522], [6.678, 1.872, 8.604], [9.803, 2.257, 8.282], [6.895, 0.259, 6.278], [4.602, 8.894, 9.726], [5.524, 9.357, 15.538], [7.076, 9.132, 15.998], [10.271, 7.116, 8.494], [10.006, 3.238, 6.963], [10.433, 2.405, 13.527], [5.6, 3.174, 11.808], [5.298, 10.439, 6.281], [5.694, 5.554, 10.83], [6.753, 2.045, 11.671], [10.113, 4.796, 7.409], [2.876, 5.554, 7.115], [8.895, 7.682, 9.152], [7.114, 1.852, 10.124], [0.204, 4.736, 19.783], [5.105, 9.978, 10.796], [10.096, 9.122, 11.703], [9.419, 4.531, 17.555], [8.03, 8.326, 7.947], [3.308, 4.502, 10.978], [1.516, 6.285, 6.53], [3.919, 10.372, 13.225], [9.698, 1.717, 12.251], [4.183, 9.732, 8.446], [6.332, 0.734, 12.534], [0.881, 2.665, 6.314], [4.234, 6.1, 6.391], [9.215, 8.671, 10.418], [5.566, 8.52, 13.036], [3.312, 8.116, 10.236], [2.124, 5.238, 10.117], [3.01, 3.944, 6.921], [10.464, 6.344, 7.07], [6.355, 4.455, 5.706], [4.367, 0.51, 7.484], [0.253, 0.492, 15.194], [10.44, 2.046, 10.853], [6.345, 6.326, 9.564], [2.219, 2.569, 7.233], [7.271, 3.165, 6.121], [0.367, 2.808, 9.508], [5.745, 7.816, 9.443], [9.401, 7.14, 6.064], [5.075, 1.674, 8.387], [4.958, 1.951, 18.495], [9.195, 10.158, 24.095], [5.868, 9.752, 19.533], [5.904, 1.938, 15.638], [5.695, 8.694, 22.702], [9.408, 1.008, 20.358], [2.195, 0.917, 22.515], [2.196, 3.442, 22.704], [7.445, 0.951, 24.471], [8.702, 6.071, 16.568], [3.98, 2.216, 20.947], [2.513, 3.218, 14.289], [7.444, 7.576, 22.992], [3.943, 6.202, 24.463], [2.627, 3.333, 19.041], [5.139, 0.554, 16.91], [2.195, 10.159, 24.097], [3.946, 9.01, 24.523], [9.193, 0.911, 22.512], [5.722, 6.061, 20.335], [9.183, 7.175, 18.624], [1.567, 1.252, 18.389], [8.858, 9.724, 19.492], [7.39, 7.382, 20.732], [0.224, 8.701, 19.278], [3.945, 0.952, 24.467], [2.195, 8.692, 22.704], [7.061, 4.779, 16.537], [5.696, 6.168, 22.51], [3.962, 8.612, 19.311], [3.945, 2.327, 22.996], [9.195, 3.437, 22.707], [5.695, 4.911, 24.092], [7.442, 3.761, 24.522], [3.943, 7.578, 22.994], [0.719, 3.584, 18.226], [7.444, 9.01, 24.518], [1.815, 0.316, 16.718], [0.684, 10.278, 20.35], [0.446, 3.758, 24.522], [7.4, 1.746, 20.67], [5.696, 10.16, 24.095], [9.196, 8.689, 22.704], [0.442, 6.2, 24.472], [9.372, 5.967, 20.368], [4.141, 7.322, 20.857], [9.198, 6.161, 22.511], [2.208, 1.322, 20.327], [2.189, 6.166, 22.513], [3.946, 3.761, 24.521], [0.48, 2.218, 20.932], [1.744, 7.28, 16.707], [0.444, 7.572, 22.997], [10.27, 7.267, 15.926], [5.479, 0.982, 20.436], [0.803, 2.602, 16.299], [0.446, 9.008, 24.523], [7.444, 6.202, 24.463], [9.538, 2.263, 18.797], [2.194, 4.91, 24.095], [7.444, 2.324, 22.997], [0.184, 7.476, 20.839], [5.568, 7.333, 18.752], [0.445, 2.324, 22.996], [5.695, 3.444, 22.701], [3.471, 0.97, 15.738], [7.393, 7.712, 16.763], [8.752, 2.372, 15.557], [5.698, 0.918, 22.515], [9.195, 4.909, 24.095], [0.443, 0.949, 24.467], [2.128, 7.82, 18.638], [10.35, 5.699, 13.176], [8.294, 9.39, 14.995], [0.488, 9.271, 17.25], [3.533, 6.904, 15.738], [7.702, 3.4, 18.388], [7.183, 3.578, 14.827], [1.637, 5.275, 17.019], [3.588, 9.857, 17.6], [10.256, 9.022, 14.967], [7.613, 4.937, 19.906], [7.361, 8.46, 18.869], [1.419, 5.843, 14.398], [8.861, 5.404, 14.641], [7.032, 10.142, 17.296], [1.971, 8.94, 15.253], [3.59, 10.277, 20.36], [4.016, 3.875, 16.831], [2.962, 4.803, 15.309], [5.014, 4.493, 19.301], [4.16, 1.983, 14.008], [3.892, 8.424, 14.365], [4.527, 4.955, 13.369]]}, "structure_after_r2SCAN": {"cell_angstrom": [10.5, 10.5, 30.0], "elements": "O Si O O O O O O O O O O O Si Si Si O O Si Si O O O O Si Si O Si Si O Si O Si O O O O Si O Si Si O O O Si O O O O O Si O O O O O O O Si O Si O Si O O Si Si Si Si O O O O Hf O O O Hf O O O Hf O O Hf O O Hf Hf O O Hf O O O O Hf O O O O Hf Hf O Hf O Hf Hf O Hf O O O Hf O O Hf O O Hf O O O Hf Hf O Hf O O O O Hf Hf O O Hf O O O O O Hf O O Bi O O O Bi Bi O O Zr O Zr O O O O O O Zr O Bi Zr O", "tags": "1001100011101111001100100000111001101100011111010110100111100001110011001211212221112211222111111221212222212112122211212211211122122112211122211111111111111111111111", "positions_angstrom": [[9.733, 8.368, 13.003], [8.002, 7.991, 6.363], [7.133, 3.147, 7.734], [7.962, 6.504, 9.786], [0.691, 4.389, 9.933], [8.863, 3.274, 5.826], [6.727, 7.056, 5.976], [1.797, 2.548, 8.813], [1.036, 9.188, 11.235], [2.579, 7.805, 12.88], [1.446, 6.545, 10.93], [3.029, 1.208, 6.899], [9.632, 0.255, 12.388], [5.019, 10.101, 12.45], [3.512, 3.944, 18.472], [2.118, 7.968, 11.376], [7.755, 9.486, 5.701], [6.931, 1.698, 5.477], [4.752, 4.577, 11.598], [9.9, 2.696, 15.119], [6.109, 5.636, 8.109], [7.339, 0.576, 7.837], [8.056, 2.498, 12.24], [2.779, 5.827, 8.714], [5.842, 5.8, 6.522], [6.678, 1.872, 8.604], [9.803, 2.257, 8.282], [6.895, 0.259, 6.278], [4.579, 8.934, 9.764], [5.015, 10.008, 15.366], [6.556, 9.801, 15.852], [10.271, 7.116, 8.494], [10.006, 3.238, 6.963], [10.235, 2.771, 13.455], [5.473, 3.094, 11.402], [5.298, 10.439, 6.281], [5.692, 5.582, 10.748], [6.637, 2.001, 11.599], [10.113, 4.796, 7.409], [2.876, 5.554, 7.115], [8.895, 7.682, 9.152], [7.141, 1.675, 10.105], [-0.455, 5.328, 19.796], [5.079, 10.012, 10.826], [9.988, 9.282, 11.666], [8.784, 5.174, 17.445], [8.03, 8.326, 7.947], [3.248, 4.53, 10.93], [1.516, 6.285, 6.53], [3.571, 10.531, 13.066], [9.581, 1.923, 12.241], [4.183, 9.732, 8.446], [6.113, 0.843, 12.595], [0.881, 2.665, 6.314], [4.234, 6.1, 6.391], [9.152, 8.772, 10.362], [5.24, 8.682, 13.173], [3.284, 8.181, 10.314], [2.066, 5.288, 10.098], [3.01, 3.944, 6.921], [10.464, 6.344, 7.07], [6.355, 4.455, 5.706], [4.367, 0.51, 7.484], [-0.203, 1.099, 15.309], [10.383, 2.123, 10.85], [6.344, 6.382, 9.528], [2.219, 2.569, 7.233], [7.271, 3.165, 6.121], [0.358, 2.835, 9.495], [5.721, 7.856, 9.445], [9.401, 7.14, 6.064], [5.075, 1.674, 8.387], [4.411, 2.465, 18.384], [8.615, 10.763, 23.938], [5.37, 10.271, 19.462], [5.231, 2.595, 15.229], [5.115, 9.3, 22.544], [8.818, 1.598, 20.208], [1.615, 1.523, 22.358], [1.616, 4.048, 22.546], [6.866, 1.557, 24.313], [8.059, 6.676, 16.383], [3.406, 2.752, 20.782], [2.192, 3.972, 14.126], [6.864, 8.181, 22.834], [3.364, 6.807, 24.305], [1.965, 3.711, 18.946], [4.606, 1.251, 16.638], [1.616, 10.765, 23.939], [3.366, 9.615, 24.365], [8.613, 1.517, 22.354], [5.141, 6.629, 20.203], [8.608, 7.784, 18.472], [1.028, 1.508, 18.25], [8.319, 10.353, 19.249], [6.842, 7.964, 20.586], [-0.319, 9.319, 19.141], [3.366, 1.557, 24.309], [1.616, 9.298, 22.547], [6.462, 5.364, 16.264], [5.116, 6.774, 22.352], [3.448, 9.156, 19.142], [3.365, 2.932, 22.838], [8.615, 4.043, 22.549], [5.115, 5.516, 23.934], [6.862, 4.367, 24.364], [3.364, 8.184, 22.836], [0.043, 4.259, 18.258], [6.864, 9.615, 24.361], [1.435, 0.637, 16.609], [0.05, 10.829, 20.329], [-0.134, 4.364, 24.364], [6.824, 2.333, 20.512], [5.116, 10.766, 23.938], [8.617, 9.294, 22.546], [-0.138, 6.805, 24.314], [8.716, 6.624, 20.24], [3.576, 7.905, 20.692], [8.619, 6.767, 22.353], [1.614, 1.826, 20.196], [1.61, 6.772, 22.355], [3.366, 4.366, 24.364], [-0.098, 2.807, 20.734], [1.084, 7.806, 16.565], [-0.135, 8.178, 22.839], [9.606, 7.852, 15.742], [4.914, 1.514, 20.3], [0.398, 3.52, 16.108], [-0.134, 9.614, 24.365], [6.865, 6.808, 24.305], [8.931, 2.871, 18.626], [1.615, 5.516, 23.937], [6.864, 2.93, 22.839], [-0.4, 8.08, 20.666], [5.039, 7.857, 18.593], [-0.134, 2.929, 22.838], [5.115, 4.049, 22.543], [2.887, 1.569, 15.518], [6.82, 8.371, 16.608], [8.354, 3.007, 15.378], [5.118, 1.523, 22.357], [8.615, 5.515, 23.938], [-0.137, 1.555, 24.309], [1.593, 8.487, 18.483], [9.96, 6.127, 13.214], [7.796, 10.034, 14.856], [-0.054, 9.678, 17.019], [2.944, 7.263, 15.78], [7.101, 3.998, 18.189], [6.704, 4.183, 14.529], [0.96, 5.89, 17.252], [3.226, 10.387, 17.377], [9.729, 9.63, 14.848], [6.993, 5.534, 19.694], [6.814, 9.053, 18.72], [0.797, 6.364, 14.668], [8.302, 5.976, 14.462], [6.477, 10.853, 17.111], [1.492, 9.385, 15.092], [3.048, 10.814, 20.178], [3.475, 4.364, 16.918], [2.189, 5.149, 15.612], [4.329, 5.006, 19.363], [3.571, 2.517, 13.691], [3.473, 8.754, 14.369], [4.706, 4.766, 13.183]]}, "run_times": ["melt and quench of 2 cells with the learned potential PET-MAD, 64 runs (166 atoms): 2,964 to 5,564 s each on 4 vCPUs (AMD EPYC).", "r²SCAN relaxation, 128 runs (166 atoms): 110 to 725 s each on 16 vCPUs (AMD EPYC, Intel Xeon).", "HSE06 single point, 4 runs (166 atoms): 494 to 808 s each on 16 vCPUs (AMD EPYC, Intel Xeon)."]}